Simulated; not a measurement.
{"formula": "BaIrAl", "space_group": "Pnma", "property": "Mössbauer parameters", "of": {"nucleus": "193Ir"}, "method": {"name": "r²SCAN", "program": "dft", "known_error": "These runs use's own PAW data, which differ from the ground state's."}, "notes": ["Spin–orbit coupling is left out, which can move the gradients at and beside Ir. In our tests it moved some heavy elements' by next to nothing, and Bi's in Bi₂Se₃ by over half.", "Where the asymmetry is near 1, the signs and Vzz's axis say little."], "caution": "The crystal's structure or ground state is in some doubt; see the notes after the results.", "structure": {"cell": {"a": 7.618, "b": 4.195, "c": 9.731}, "sites": [["Ba", "4c", 0.0309, 0.25, 0.1812], ["Ir", "4c", 0.3018, 0.25, 0.9172], ["Al", "4c", 0.1157, 0.25, 0.5297]], "relaxed_in": "r²SCAN", "starting_structure": "a guess, made by putting other elements into a known structure and scaling its cell"}, "values": {"sites": {"Ir": {"isomer_shift_mm_per_s": 1.86, "quadrupole_splitting_mm_per_s": -1.68, "Vzz_1e21_V_per_m2": -9.68, "asymmetry": 0.89, "Vzz_axis": "along b"}}}, "ground_state": {"method": "r²SCAN", "program": "dft", "energy_above_hull_meV_per_atom": null, "magnetic_order": "none"}, "notes_on_the_results": {"notes": ["The parameters are for atoms at rest. Velocities are for the γ ray of 73 keV. The splitting has the sign of eQVzz, for the ground level's tabulated quadrupole moment Q of +751 mb (Stone, IAEA, INDC(NDS)-0833, 2021).", "By Löwdin's projections in the DFT code, Ir's d orbitals hold 8.36 electrons, and dxy + dx²−y² − (dxz + dyz)/2 − dz² is +0.03, with z along the axis of Vzz. These counts move charge from anions to cations, so they compare only between sites with like neighbours, and to about 0.03 electron. A positive imbalance makes Vzz more positive, but uneven p orbitals, which aren't counted, often outweigh it.", "The isomer shift is against Ir metal, from the density at the nucleus by a straight line that is fitted to the measured shifts of 7 sites. So few sites make the known error itself unsure, and five of them are complex ions, which we calculated in salts of our own choice.", "The remaining notes are on the crystal's structure and ground state.", "The crystal's relaxation moved far from the starting structure.", "We don't give the energy above the hull, which is in doubt."]}, "run_times": {"this_property": ["r²SCAN single point with electric field gradients (12 atoms, 600 k-points): 81 s on 4 vCPUs (Intel Xeon).", "r²SCAN single point with electric field gradients on a coarser k-mesh as a check (12 atoms, 280 k-points): 78 s on 4 vCPUs (Intel Xeon).", "r²SCAN single point (12 atoms, 280 k-points): 11 s on 16 vCPUs (AMD EPYC).", "Together these used 14 vCPU-minutes."]}}